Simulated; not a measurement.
{"formula": "Fe2AlB2", "space_group": "Cmmm", "property": "core-level shift in X-ray photoemission", "of": {"line": "Al 2p", "reference": "aluminium, in space group 225"}, "method": {"name": "r²SCAN without spin–orbit coupling, with a core electron lifted to the Fermi level on one atom in a supercell of 60 atoms, and the valence electrons relaxed (ΔSCF). Our own script subtracts the reference crystal's result", "program": "VASP 6.6.1", "known_error": "Our only tests on magnets were ten lines of Fe, Co, Ni, NiO, Co₃Sn₂S₂, CuBi₂O₄ and VN (to which r²SCAN gives moments), of which divalent Cu's lay 1.5 eV below the measured one, and the others from 0.7 below to 0.4 above, while in ionic oxides without moments most lines were about 1 eV too high."}, "notes": ["A positive shift is a higher binding energy than the reference's. The initial-state part is from the level's depth in the ground state, and the screening part is positive where the hole is screened less well than in the reference. Satellites, vibrations and surfaces are left out.", "The level's depth is from the crystal's own cell, and the screening part from two runs of the supercell with the same settings, with the hole and without. There the hole's atom is a species of its own, and the others may have softer PAW files.", "The reference was calculated at its measured structure.", "The remaining notes are on the crystal's structure and ground state.", "r²SCAN puts the magnetic metals Cr, Fe and Co too low in energy beside many of their compounds, so one that has been made can seem unstable, most of all where that element is among its competing phases.", "r²SCAN can give a metal moments that are too large, or that the real one lacks, and can choose the wrong order."], "caution": "The crystal's structure or ground state is in some doubt; see the notes after the results.", "structure": {"cell": {"a": 2.89, "b": 10.939, "c": 2.864}, "sites": [["Fe", "4i", 0, 0.1472, 0], ["Al", "2c", 0.5, 0, 0.5], ["B", "4j", 0, 0.2943, 0.5]], "relaxed_in": "r²SCAN", "starting_structure": "a measured one from the Crystallography Open Database"}, "values": {"binding_energy_from_the_fermi_level_eV": 72.76, "binding_energy_shift_eV": 0.06, "initial_state_part_eV": -0.51, "screening_part_eV": 0.57, "counted_from": "the Fermi level", "reference_counted_from": "the Fermi level"}, "ground_state": {"method": "r²SCAN", "program": "our DFT code", "energy_above_hull_meV_per_atom": 5, "magnetic_order": "ferromagnetic"}, "notes_on_the_results": {"notes": ["The spins were started in the crystal's ferromagnetic order. The reference, aluminium, is calculated with no moments allowed, so any shift includes what the moments themselves do.", "The remaining notes are on the crystal's structure and ground state.", "The crystal lies 5 meV per atom above another structure of this formula, one from our own calculations in space group Pbam."]}, "run_times": {"this_property": ["VASP, r²SCAN ground state with its core levels, 2 runs: 12 s (1 atom, 23×23×23 k-mesh) and 1.7 min (5 atoms, 1,944 k-points, spin-polarised) on 16 vCPUs (AMD EPYC).", "VASP, r²SCAN ΔSCF core-level binding energy from a ground state and a core-hole run, 2 runs: 77 s (27 atoms, 4×4×4 k-mesh) and 16 min (60 atoms, 45 k-points, spin-polarised) on 16 vCPUs (AMD EPYC).", "Together these used 5.0 vCPU-hours.", "Its runs, timed or not, include those on its reference."]}}